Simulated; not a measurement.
{"formula": "Ba2CaCu3O6", "space_group": "P4/mmm", "property": "magnetic ground state among collinear orders", "method": {"name": "r²SCAN", "program": "dft", "known_error": "On oxides and halides that come out as metals without a U in our tests, it told rightly whether a magnet has a net moment or is an antiferromagnet in 25 of 44, and gave moments to 32 of 38 that have no magnetic order. Its competing phases and elements may have used any of our builds. Put on one zero, their energies agreed within 0.13 meV per atom in nine of ten, but about one magnetic run in fifty ended in another state."}, "notes": ["The moments are spins alone, and a site's is that within a sphere whose radius is about 0.4 of its atom's shortest bond.", "A label such as Cu1 counts that element's sites, in the structure's order.", "Without a U, r²SCAN can turn an insulating oxide or halide with moments into a metal.", "r²SCAN can give a metal moments that are too large, or that the real one lacks, and can choose the wrong order."], "caution": "Some of these results are doubtful; see the notes after them.", "structure": {"cell": {"a": 3.82, "c": 12.145}, "sites": [["Ba", "2g", 0, 0, 0.2959], ["Ca", "1a", 0, 0, 0], ["Cu", "1d", 0.5, 0.5, 0.5], ["Cu", "2h", 0.5, 0.5, 0.1281], ["O", "2h", 0.5, 0.5, 0.3553], ["O", "4i", 0, 0.5, 0.1274]], "relaxed_in": "r²SCAN", "starting_structure": "a calculated one, made by putting other elements into a structure from the Materials Project or the Crystallography Open Database and relaxing it with the learned potential PET-OMat"}, "values": {"magnetic_order": "antiferromagnetic", "kind_of_order_is_decided_in_this_method": false, "net_moment_μB_per_formula_unit": 0.0, "site_moments_μB": {"Cu1": [0.23, -0.23], "Cu2": [0.24, -0.24], "O1": [0.12, -0.12]}, "list_of_orders": [{"order": "the ground state's order (spins opposed in all of the Cu2–Cu2 pairs at 3.14 Å, all of the Cu1–Cu1 pairs at 3.81 Å, all of the Cu2–Cu2 pairs at 3.81 Å and none of the Cu1–Cu2 pairs at 4.50 Å)", "energy_meV_per_magnetic_atom": -3.5}, {"order": "spins opposed in all of the Cu2–Cu2 pairs at 3.14 Å, all of the Cu1–Cu1 pairs at 3.81 Å, all of the Cu2–Cu2 pairs at 3.81 Å and all of the Cu1–Cu2 pairs at 4.50 Å", "energy_meV_per_magnetic_atom": -3.0}, {"order": "spins opposed in all of the Cu2–Cu2 pairs at 3.14 Å, none of the Cu1–Cu1 pairs at 3.81 Å, none of the Cu2–Cu2 pairs at 3.81 Å and none of the Cu1–Cu2 pairs at 4.50 Å", "energy_meV_per_magnetic_atom": -0.7}, {"order": "parallel spins (0.2 μB on only 1/3 of the Cu)", "energy_meV_per_magnetic_atom": 0}]}, "ground_state": {"method": "r²SCAN", "program": "dft", "energy_above_hull_meV_per_atom": 26}, "notes_on_the_results": {"notes": ["By their coarse meshes of k-points, the list's energies can be several meV off.", "The magnetic order is undecided, since the lowest states are too close to rank with confidence. One of them has a net moment of 0.5 μB per formula unit, and the values are for another. Spins are opposed in all of the Cu2–Cu2 pairs at 3.11 Å and in all of the Cu1–Cu1 pairs at 3.82 Å. The pairs that O bridges at over 140° are Cu–O–Cu at 3.82 Å (179°), all opposed.", "This is the lowest state found from 18 collinear starts. The list's distances and energies, per Cu, are from rougher runs with fewer k-points, on the structure relaxed from parallel spins. With the two compared states relaxed and with the full k-points, this state lies 5.9 meV per Cu below parallel spins. The list leaves out further states, from −0.3 up."]}}